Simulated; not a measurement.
{"formula": "AgAs2", "space_group": "P2_1/c", "property": "refractive index and optical absorption", "method": {"name": "r²SCAN by independent particles, moved to HSE06's gap, without excitons, local fields, phonons or spin–orbit coupling", "program": "dft", "known_error": "In our tests on 54 crystals with direct gaps over 1.2 eV, it missed the refractive index measured below the gap by 3% on average, while Abbe numbers were about a quarter too high, and absorption near the edge was often only half the measured."}, "notes": ["The onsets share the error of HSE06's gap. In our tests on 80 compounds of Cu or Ag, HSE06 missed the measured gap by 0.35 eV on average, and was usually too narrow.", "Coordinates of k are in the reciprocal axes of the conventional cell."], "structure": {"cell": {"a": 6.414, "b": 5.491, "c": 8.444, "beta": 112.67}, "sites": [["Ag", "4e", 0.152, 0.0236, 0.4173], ["As", "4e", 0.2544, 0.7284, 0.7], ["As", "4e", 0.4022, 0.1071, 0.0803]], "relaxed_in": "r²SCAN", "starting_structure": "a calculated one from the Alexandria database"}, "values": {"refractive_index_at_long_wavelengths": 3.82, "electronic_permittivity": 14.6, "refractive_index_at_589_nm": 4.26, "refractive_index_at_589_nm_by_polarisation": {"at 43° from a": 3.59, "at 20° from c": 4.39, "along b": 4.72}, "birefringence_at_long_wavelengths": 0.119, "birefringence_at_589_nm": 1.132, "abbe_number": null, "onset_of_direct_absorption_at_1_per_μm_eV": 1.31, "onset_above_band_gap_eV": 0.37, "onset_of_direct_absorption_at_10_per_μm_eV": 1.44, "direct_absorption_at_589_nm_per_μm": 27, "efficiency_of_an_ideal_solar_cell_0.5_μm_thick_by_direct_absorption_percent": 22.2}, "ground_state": {"method": "r²SCAN", "program": "dft", "energy_above_hull_meV_per_atom": 33, "magnetic_order": "none"}, "notes_on_the_results": {"notes": ["Every transition is moved up by 0.41 eV, which makes the least direct gap 1.20 eV, as in HSE06. The band gap in HSE06 is 0.95 eV, and without phonons nothing is absorbed between the two.", "The transition across r²SCAN's least direct gap, at the zone-boundary point k = (0.5, 0, 0), is weak: its Kane energy 2|p|²/m is 0.76 eV, as a mean over polarisations. The first transition at that point whose mean Kane energy is 1 eV or more lies 0.74 eV higher.", "Some polarisation reaches 1 per μm at 1.22 eV, and at 1.38 eV all of them do, a spread of 0.17 eV. The first polarisation lies at 49° from a and the last at 27° from c, 90° apart.", "Up to 8 eV, the mean ε₂, smoothed by 0.1 eV, has a peak of 16 at 2.9 eV.", "Light of 589 nm lies above the direct gap, so the index there is the real part of a complex one, which we haven't tested and which can change fast with the wavelength. The mean index doesn't rise from 656 nm to 486, where it is 4.34 and 4.01, so it has no Abbe number.", "Sunlight (AM1.5G) offers 51.1 mA/cm² above the band gap of 0.95 eV, of which a film 500 nm thick on a mirror, with no reflection at its front, absorbs 37.1 by direct transitions. With only the radiative loss of a perfect absorber with that gap, a film's efficiency would be 22.2%.", "The remaining notes are on the crystal's structure and ground state.", "At its size, the gap in r²SCAN is typically 20 to 40% too narrow, by our tests, and can be under half the real one."]}, "run_times": {"this_property": ["HSE06 single point with band energies (12 atoms, 80 k-points, bands at 7 k-points): 66 s on 16 vCPUs (AMD EPYC).", "r²SCAN single point with independent-particle optics (12 atoms, 144 k-points, 72-point k-mesh for the optics, 150 bands, k·p interpolation between the k-points): 1.8 min on 4 vCPUs (AMD EPYC).", "r²SCAN single point with independent-particle optics (12 atoms, 144 k-points, 1 k-point for the optics, 18 empty bands): 40 s on 4 vCPUs (AMD EPYC).", "Together these used 27 vCPU-minutes."]}}